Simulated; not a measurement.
{"step": "cyclo[C(CH3)CH2CH2CH2CH]* → cyclo[C(CH3)CH2CH2CHCH]* + H*", "face": "Al₃Sc(111)", "about": "Part of a network of reactions for the thermal atomic layer deposition of Al3Sc on itself. The slab was cut from the crystal at rev-vdW-DF2's lattice (a = 4.094 Å), and is 7.3 Å thick, with its lowest 50% of atoms held and Al and Sc outermost. In rev-vdW-DF2 it had the lowest surface energy of 9 endings of 5 low-index faces that aren't polar, each in its smallest cell, at chemical potentials midway between those of the film's equilibria with its two neighbouring solids. In rev-vdW-DF2's tests of this slab with Cl, CO and an adatom, a finer k-mesh than the energies' moved an energy of adsorption by up to 0.03 eV (2.3%), a wider cell (where the site was the same) by 0.04 eV (2.8%), and more held layers by 0.11 eV (7.6%), where the percentages are of those energies' mean size.", "method": "Plane-wave PAW DFT in our DFT code. rev-vdW-DF2 made the structures and vibrations, from starts that learned potentials proposed, and r²SCAN+rVV10, optB88-vdW and RPBE are single points on those structures. optB88-vdW is close kin to rev-vdW-DF2, so their agreement shows little, and RPBE has no dispersion, so it binds large fragments too weakly. A star marks what is adsorbed. Each fragment is alone in its cell on a clean face, where a film that grows is crowded and rough. Energies are electronic, with no zero-point energy unless they say so. The slab is Al48Sc16, with its lowest 32 atoms held, in a cell of 1.16 nm² by 25 Å, with a dipole correction. Its k-mesh is 2×2 shifted for structures and 3×3 shifted for energies, which are extrapolated from a Gaussian smearing of 0.2 eV. Each energy had a search for lower electronic states. rev-vdW-DF2's also tested for a magnet, and the other methods have spin only where it found one. Wavenumbers are with the slab held still, so by the reduced mass the stretch of a bond to one of its atoms is too low, by up to about half where that atom is much the lighter. Reactants and products are each at their lowest found, and apart, from runs that aren't among those timed here. Free molecules and solids were relaxed in rev-vdW-DF2 too, in cells and meshes of their own, and each method has one cutoff for them and the slab. Atoms count as bonded within 1.22 times the sum of their covalent radii plus 0.1 Å, and hollows of different stacking aren't told apart.", "search": "The learned potential PET-MAD began 18 scans and 40 guesses with the bonds half made, and refined the lowest, which it also tried at 24 other places. Another learned potential climbed from 32 copies of the lowest tops. DFT tried 4 of the lowest paths, and a lower one may exist. Moves between sites and conformers are taken to be faster than the step. One calculator jumped between all these structures, which is the likely cause of any warning on its trajectory's energy.", "known_errors": ["Against 15 barriers of small molecules on Ru, Rh, Ir and NiAl, derived from measurements (three are those of functionals that match molecular beams, one of them RPBE), the mean absolute error was 0.41 eV (46% of the mean size) in rev-vdW-DF2, 0.50 (55%) in r²SCAN+rVV10, 0.35 (39%) in optB88-vdW and 0.16 (18%) in RPBE. On average rev-vdW-DF2 put the 7 from the gas 0.56 eV (77%) too low, the 5 splittings on the surface 0.29 eV (31%) too low and the 3 recombinations 0.28 eV (22%) too high. In rev-vdW-DF2, 29 differences between them of over 0.2 eV (0.87 on average) were 58% off, and 86% had the right sign. So rev-vdW-DF2 missed our pass mark (0.2 eV and 25%, with differences under 50% off and 85% right in sign). RPBE met it. Trends between faces are barely tested. No measured case had a halogen, a precursor or a large ligand, or was on Mo or a silicide.", "A random 162 steps were searched again on PET-MAD alone, about three times as hard and from another seed. In rev-vdW-DF2 its top was over 0.1 eV lower (about 14% of a typical barrier) in 24, and that much higher in 11. Only 10 of the lower ones were converged saddles that lead to the products, and those were at most 0.5 eV lower.", "As a test of the program alone, VASP made r²SCAN+rVV10 single points on the same structures for 1099 steps of smaller fragments without spin. Its barriers differed from our DFT code's by a mean 0.004 eV (0.6% of their mean size), and by at most 0.03."], "outcome": "The top is a saddle that was converged on DFT's forces, with a negative curvature along its mode. DFT relaxations from its two sides gave the structures before and after it. Those could stop at 0.05 eV/Å, so either may be a shelf and no true minimum.", "top_above_the_reactants_eV": {"rev-vdW-DF2": 0.65, "r²SCAN+rVV10": 0.69, "optB88-vdW": 0.73, "RPBE": 1.1, "range": "0.45 eV, 57% of their mean size (0.08 eV without RPBE)"}, "top_above_the_free_molecule_eV": {"rev-vdW-DF2": -0.01, "r²SCAN+rVV10": 0.02, "optB88-vdW": -0.01, "RPBE": 1.29, "range": "1.30 eV, 391% of their mean size (0.03 eV without RPBE)", "signs": "too near zero to tell"}, "reaction_energy_eV": {"rev-vdW-DF2": -0.11, "r²SCAN+rVV10": -0.16, "optB88-vdW": -0.08, "RPBE": 0.22, "range": "0.38 eV, 267% of their mean size (0.08 eV without RPBE)", "signs": "differ, but only by RPBE's"}, "rates": {"about": "By transition-state theory, at kT/h over the highest in free energy of the top and the two sides, with no tunnelling, diffusion or count of equivalent paths. Where two fragments meet, a constant is per site, and is to be multiplied by both coverages. The adsorbate's atoms vibrate harmonically on a rigid slab, with imaginary modes and those under 50 cm⁻¹ raised to that, which understates the entropy of what is loosely bound.", "°C": [200, 300, 400], "forward": {"rev-vdW-DF2_zero_point_change_to_the_top_eV": -0.18, "rev-vdW-DF2_prefactor_over_the_top_at_300_°C_per_s": "4.9e+11", "log10_rate_constant_per_s": {"rev-vdW-DF2": [6.7, 7.6, 8.2], "r²SCAN+rVV10": [6.2, 7.2, 7.9], "optB88-vdW": [5.8, 6.9, 7.7], "RPBE": [1.9, 3.6, 4.9], "range": [4.8, 4.0, 3.3], "range_without_RPBE": [0.9, 0.7, 0.5]}}, "backward": {"rev-vdW-DF2_zero_point_change_to_the_top_eV": -0.02, "rev-vdW-DF2_prefactor_over_the_top_at_300_°C_per_s": "3.6e+12", "log10_rate_constant_per_s": {"rev-vdW-DF2": [4.7, 6.1, 7.1], "r²SCAN+rVV10": [3.7, 5.3, 6.4], "optB88-vdW": [4.2, 5.7, 6.7], "RPBE": [3.4, 5.0, 6.2], "range": [1.3, 1.1, 0.9], "range_without_RPBE": [1.0, 0.8, 0.7]}}, "from_the_gas": {"about": "Of an ideal gas that is trapped at every collision, and then either leaves or takes this step, on 15 sites a nm².", "collisions_per_site_and_s_at_10_Pa": [8900.0, 8100.0, 7500.0], "log10_chance_per_collision": {"rev-vdW-DF2": [-3.6, -3.7, -3.8], "r²SCAN+rVV10": [-3.9, -3.9, -4.0], "optB88-vdW": [-3.6, -3.7, -3.8], "RPBE": [-17.4, -15.1, -13.5], "range": [13.8, 11.4, 9.7], "range_without_RPBE": [0.3, 0.2, 0.2]}}}, "in_rev-vdW-DF2": {"apart": {"cyclo[C(CH3)CH2CH2CH2CH]*": "no bond to the slab", "cyclo[C(CH3)CH2CH2CHCH]*": "C to 1 Sc; C to 1 Al and 1 Sc", "H*": "H to 2 Al and 1 Sc"}, "along_the_path": {"before": {"eV_against_the_top_on_the_structures_mesh": -0.55, "parting_C8–H9_Å": 1.12, "bonded": "no bond to the slab"}, "top": {"eV_against_the_top_on_the_structures_mesh": 0.0, "parting_C8–H9_Å": 1.55, "bonded": "C to 1 Al; C to 1 Sc (×2); H to 1 Al and 1 Sc"}, "after": {"eV_against_the_top_on_the_structures_mesh": -0.34, "parting_C8–H9_Å": 2.54, "bonded": "C to 1 Al; C to 1 Sc; H to 2 Al and 1 Sc"}}, "at_the_top": {"bonds_to_the_slab_Å": {"C5–Al(s)": [2.4], "C6–Sc(s)": [2.43], "C8–Sc(s)": [2.67], "H9–Al(s)": [1.89], "H9–Sc(s)": [2.0]}, "own_bonds_Å": {"C1–C5": 1.52, "C5–C6": 1.46, "C6–C8": 1.41, "C8–C11": 1.53, "C5–C14": 1.54, "C11–C14": 1.55}, "bader_charge_e": -1.06, "bader_charges_e": {"C1": 0.01, "C5": -0.38, "C6": -0.2, "C8": -0.09, "C11": 0.03, "C14": 0.03}, "work_function_eV": {"clean": 4.43, "with_it": 3.85}, "d_band_centre_of_the_bonded_atoms_when_clean_eV": 1.95, "largest_move_of_a_slab_atom_Å": 0.25, "wavenumbers_cm-1": "752i 70 77 92 145 168 207 238 265 311 346 504 584 667 698 747 797 824 889 920 966 989 1010 1038 1069 1124 1151 1170 1200 1238 1262 1292 1331 1351 1395 1419 1423 1431 1437 2885 2905 2906 2938 2946 2961 2988 3060 3093", "structure_Å": "C1 0.00 0.00 2.89; H2 0.20 0.98 2.42; H3 -1.08 -0.21 2.80; H4 0.23 0.10 3.97; C5 0.86 -1.11 2.31; C6 2.30 -0.89 2.41; H7 2.76 0.09 2.48; C8 3.00 -2.10 2.57; H9 3.35 -2.77 1.22; H10 4.04 -2.10 2.91; C11 2.02 -3.17 3.06; H12 2.08 -4.11 2.47; H13 2.27 -3.44 4.09; C14 0.64 -2.49 2.97; H15 0.25 -2.30 3.99; H16 -0.11 -3.12 2.47; Al(s) -0.17 -1.29 0.15; Sc(s) 2.71 -1.29 0.04; Al(s) 4.25 -3.77 -0.11"}}, "notes": ["In RPBE the reactant lies above the free molecule at this structure, so that method's rates here mean little.", "No barrier was sought between the gas and its adsorbed state."], "run_times": ["a search for a fragment's poses with the learned potential PET-MAD (80 atoms): 527 s on 16 vCPUs (AMD EPYC).", "a search for a step's saddles with the learned potential PET-MAD (80 atoms): 1,782 s on 16 vCPUs (AMD EPYC).", "rev-vdW-DF2 search for a saddle and its ends in our DFT code, with the learned potential PET-MAD choosing the steps, 2 runs (80 atoms): 269 to 672 s each on 16 vCPUs (AMD EPYC).", "rev-vdW-DF2 relaxation of a slab in our DFT code (64 atoms): 17 s on 16 vCPUs (AMD EPYC).", "rev-vdW-DF2 single point on a slab in our DFT code, with a search for lower electronic states, 3 runs (64 to 80 atoms): 14 to 223 s each on 16 vCPUs (AMD EPYC).", "r²SCAN+rVV10 single point on a slab in our DFT code, with a search for lower electronic states, 2 runs (64 to 80 atoms): 59 to 82 s each on 16 vCPUs (AMD EPYC).", "optB88-vdW single point on a slab in our DFT code, with a search for lower electronic states, 2 runs (64 to 80 atoms): 23 to 29 s each on 16 vCPUs (AMD EPYC).", "RPBE single point on a slab in our DFT code, with a search for lower electronic states, 2 runs (64 to 80 atoms): 12 to 18 s each on 16 vCPUs (AMD EPYC).", "searches for saddles and their ends with a learned potential, and not DFT (80 atoms): 25 s on one shared H100.", "rev-vdW-DF2 force constants of an adsorbate by finite differences in our DFT code, 3 runs (80 atoms): 233 to 473 s each on 16 vCPUs (AMD EPYC)."]}